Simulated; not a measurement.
{"material": "amorphous Ge₄₅Sb₂₅Se₃₀", "family": "selector and phase-change alloys", "design": {"base": "Ge", "second": "Se", "second_percent": 30, "third": "Sb", "third_percent": 25, "fourth": null, "fourth_percent": 0}, "nominal_atomic_percent": {"Ge": 45.0, "Sb": 25.0, "Se": 30.0}, "method": "One cell of this glass, which learned potentials quenched from the melt and DFT then relaxed. One cell's values scatter about the glass's. The melts were cooled under a load, which was chosen to bring six trial glasses near their measured densities. So fast a quench leaves more disorder than a real glass has, and the composition may really crystallise or unmix. VASP then calculated the cells in r²SCAN+rVV10 at one k-point, without spin. A cell counts as relaxed if no force is over 0.15 eV/Å. A learned potential proposes how the ions follow a strain or a field, and directions in which it slides are pinned. That can leave one cell's modulus a fifth too high. The moduli are Voigt's averages, an upper bound. Neighbours are counted within 0.4 Å of the sum of their covalent radii but not across four-membered rings, and their means are over the atoms. The mean bond length averages each kind of bond's median. The formation energy is from the elements' crystals and molecules, whose runs had their own cutoff and k-meshes, with no correction. The electrons' responses are plain r²SCAN's. The spectrum is of independent electrons on a finer mesh, with the empty bands raised by HSE06's shift. Tauc's line is fitted where α is 100,000 to 400,000 per cm. The index is at 1550 nm, from that spectrum alone. The index leaves out the defects' absorption, below the Tauc gap or under 0.25 eV in r²SCAN. A nearly gapless cell's index can be a fifth from the others'.", "check_against_measurements": {"summary": "Against measurements on chalcogenide films and glasses, this method's mean error, and its root-mean-square error in a change, were: density 3% low and 4% (32 cases, and 1 with no value); Young's modulus 14% low and 20% (32 cases); index 7% high and 11% (18 cases); dielectric constant κ 4% high and 24% (8 cases, and 2 with no value); Tauc gap 22% low and 29% (27 cases). Over amorphous materials of all sorts, they were 1% high and 2% for 50 bond lengths, and 1% high and 13% for 53 coordination numbers. Between like materials the Tauc gap did no better than predicting no change. There were too few cases to judge dielectric constant κ. No formation energy or thermal conductivity was compared.", "properties": {"density": {"bar": "met", "least_change_taken_as_resolved": "10%"}, "Young's modulus": {"bar": "missed, with an error in a change of 20%, against a bar of 13% and 44% for predicting no change", "least_change_taken_as_resolved": "22%"}, "refractive index": {"bar": "missed, with an error in a change of 11%, against a bar of 3.5% and 22% for predicting no change", "least_change_taken_as_resolved": "13%"}, "mean bond length": {"bar": "missed, with an error in a change of 2.7% among films, against a bar of 2% and 22% for predicting no change", "least_change_taken_as_resolved": "4%"}, "mean coordination number": {"bar": "missed, with an error in a change of 13% (15% among films), against a bar of 10% and 69% for predicting no change", "least_change_taken_as_resolved": "17%"}}, "failed": {"Tauc gap, between like materials": "an error in a change of 29%, against a bar of 9% and 24% for predicting no change"}}, "atoms_in_the_cell": {"Ge": 44, "Sb": 24, "Se": 29}, "density_g_per_cm3": 5.334, "youngs_modulus_gpa": 44.928, "mean_coordination": 3.155, "mean_bond_length_angstrom": 2.573, "formation_energy_ev_per_atom": -0.006, "bulk_modulus_gpa": 30.598, "shear_modulus_gpa": 17.896, "failures": [], "structure_from_the_learned_potential": {"cubic_cell_side_angstrom": 13.807, "positions_angstrom": {"Ge": [[7.444, 8.406, 2.419], [3.432, 11.359, 4.367], [0.119, 13.77, 13.116], [12.342, 1.735, 13.612], [1.486, 12.873, 1.134], [2.983, 11.823, 7.894], [9.484, 4.025, 2.333], [3.552, 9.433, 0.392], [2.218, 6.87, 8.155], [1.257, 5.517, 9.995], [10.914, 0.852, 7.397], [11.739, 3.157, 10.469], [10.025, 10.281, 7.314], [1.79, 6.545, 12.192], [9.524, 13.435, 4.365], [2.009, 8.228, 1.974], [6.4, 10.005, 11.587], [9.787, 10.892, 9.752], [4.865, 2.653, 12.359], [2.094, 5.789, 2.205], [13.661, 8.037, 12.635], [7.35, 4.856, 3.398], [8.568, 8.212, 4.634], [1.813, 9.184, 9.245], [2.916, 0.518, 8.169], [11.194, 12.842, 10.577], [9.796, 8.585, 10.608], [12.648, 11.853, 12.228], [0.405, 3.113, 10.017], [2.648, 2.555, 13.292], [10.71, 1.27, 11.746], [11.691, 6.558, 7.217], [8.585, 5.022, 10.158], [1.366, 1.422, 11.577], [11.353, 12.083, 1.794], [4.231, 5.78, 3.555], [5.343, 13.248, 13.433], [13.578, 4.843, 2.765], [11.626, 7.189, 11.485], [1.747, 4.733, 0.003], [10.576, 4.982, 11.7], [11.36, 0.748, 1.768], [6.076, 0.739, 11.377], [5.814, 10.045, 1.397]], "Sb": [[8.826, 1.405, 1.928], [11.28, 5.222, 4.195], [11.982, 1.372, 4.288], [8.556, 3.417, 8.036], [8.376, 1.925, 12.868], [12.912, 4.407, 0.208], [3.028, 11.792, 13.011], [13.664, 12.913, 5.212], [8.742, 4.717, 13.613], [2.213, 3.98, 5.953], [4.657, 6.155, 7.398], [0.605, 6.39, 6.063], [5.52, 0.898, 1.909], [6.356, 5.956, 11.377], [1.933, 9.026, 4.549], [10.991, 8.075, 3.549], [4.614, 7.916, 5.117], [0.802, 2.651, 3.777], [8.89, 7.12, 8.545], [2.642, 1.337, 1.844], [0.735, 2.037, 7.56], [6.142, 7.865, 9.191], [6.665, 13.431, 7.343], [13.739, 11.354, 2.802]], "Se": [[11.182, 3.608, 8.149], [6.115, 6.397, 1.873], [12.633, 13.695, 8.902], [10.912, 10.935, 13.57], [2.45, 13.554, 4.807], [5.46, 11.738, 3.052], [7.502, 11.428, 9.913], [0.935, 10.681, 7.527], [5.354, 3.753, 4.235], [10.667, 12.35, 6.278], [3.239, 0.335, 10.548], [0.351, 10.071, 11.422], [8.138, 8.394, 12.292], [4.714, 11.138, 6.406], [12.976, 6.909, 9.494], [13.549, 8.571, 1.146], [4.471, 4.258, 10.599], [4.904, 1.55, 7.316], [9.498, 7.742, 1.339], [11.891, 9.0, 6.535], [3.733, 10.573, 9.776], [7.34, 0.483, 5.033], [7.91, 9.815, 6.252], [9.413, 11.403, 3.001], [3.776, 7.931, 12.301], [7.058, 11.513, 13.715], [8.742, 0.918, 8.86], [5.763, 3.292, 0.723], [7.823, 6.068, 5.435]]}}, "structure_relaxed_by_dft": {"cubic_cell_side_angstrom": 13.782, "positions_angstrom": {"Ge": [[7.508, 8.525, 2.399], [3.437, 11.347, 4.127], [0.153, 13.708, 13.05], [12.373, 1.69, 13.587], [1.562, 12.823, 1.055], [2.965, 11.791, 7.886], [9.468, 4.031, 2.272], [3.776, 9.253, 0.511], [2.331, 6.863, 8.121], [1.316, 5.503, 9.955], [10.82, 0.873, 7.367], [11.707, 3.172, 10.417], [9.986, 10.295, 7.316], [1.748, 6.525, 12.183], [9.484, 13.411, 4.352], [1.773, 8.312, 1.997], [6.424, 10.291, 11.852], [9.703, 10.905, 9.751], [4.82, 2.658, 12.306], [2.025, 5.873, 2.221], [13.543, 7.972, 12.691], [7.332, 4.936, 3.318], [8.522, 8.205, 4.635], [1.822, 9.158, 9.458], [2.921, 0.505, 8.151], [11.19, 12.796, 10.559], [9.682, 8.59, 10.649], [12.606, 11.799, 12.252], [0.4, 3.145, 9.968], [2.612, 2.52, 13.312], [10.759, 1.251, 11.699], [11.547, 6.615, 7.257], [8.38, 5.009, 10.174], [1.36, 1.433, 11.528], [11.405, 11.987, 1.804], [4.208, 5.719, 3.549], [5.478, 13.327, 13.434], [13.463, 4.916, 2.61], [11.573, 7.198, 11.399], [1.779, 4.723, 0.054], [10.495, 4.98, 11.582], [11.374, 0.685, 1.749], [6.107, 0.776, 11.314], [6.07, 10.274, 1.277]], "Sb": [[8.817, 1.401, 1.831], [11.215, 5.039, 4.181], [12.043, 1.254, 4.239], [8.468, 3.393, 8.043], [8.403, 1.91, 12.768], [12.906, 4.37, 0.049], [3.295, 11.69, 13.138], [0.028, 12.806, 5.123], [8.712, 4.729, 13.528], [2.109, 3.857, 5.75], [4.728, 5.844, 7.344], [0.565, 6.249, 6.129], [5.638, 1.041, 1.949], [6.103, 6.062, 11.335], [1.814, 8.594, 4.765], [10.985, 7.978, 3.644], [4.571, 7.774, 5.204], [0.702, 2.655, 3.507], [8.786, 7.126, 8.56], [2.684, 1.288, 1.912], [0.718, 2.006, 7.527], [5.95, 7.845, 9.004], [6.599, 13.333, 7.272], [0.076, 11.236, 2.698]], "Se": [[11.092, 3.619, 8.13], [6.078, 6.545, 1.876], [12.578, 13.618, 8.829], [10.821, 10.907, 13.54], [2.513, 13.647, 4.77], [5.721, 11.779, 3.141], [7.384, 11.317, 9.832], [0.915, 10.683, 7.656], [5.453, 3.703, 4.194], [10.648, 12.334, 6.236], [3.211, 0.309, 10.528], [0.478, 10.115, 11.786], [7.983, 8.398, 12.311], [4.646, 11.186, 6.299], [12.971, 6.946, 9.417], [13.124, 8.15, 1.21], [4.305, 4.244, 10.541], [4.954, 1.559, 7.416], [9.537, 7.635, 1.411], [11.858, 9.019, 6.558], [3.804, 10.652, 9.765], [7.374, 0.604, 5.069], [7.864, 9.748, 6.333], [9.451, 11.319, 3.036], [3.616, 8.007, 12.028], [7.429, 11.849, 13.68], [8.696, 0.896, 8.884], [5.688, 3.429, 0.683], [7.797, 6.059, 5.412]]}}, "run_times": ["melt and quench on a learned NEP in LAMMPS, and an anneal on PET-MAD-S 1.6, 6 runs (97 to 103 atoms): 904 to 1,262 s each on 4 vCPUs (AMD EPYC, Intel Xeon).", "r²SCAN+rVV10 relaxation in VASP, 6 runs (97 to 103 atoms): 595 to 1,357 s each on 16 vCPUs (AMD EPYC, Intel Xeon).", "a step, with no result, 4 runs: 89 to 140 s each on 16 vCPUs (AMD EPYC).", "r²SCAN+rVV10 elastic constants in VASP, 6 runs (97 to 103 atoms): 767 to 1,281 s each on 16 vCPUs (AMD EPYC, Intel Xeon).", "HSE06 levels in VASP, 4 runs (97 to 103 atoms): 139 to 380 s each on 16 vCPUs (AMD EPYC, Intel Xeon).", "r²SCAN optical spectrum in VASP, 4 runs (97 to 103 atoms): 475 to 732 s each on 16 vCPUs (AMD EPYC, Intel Xeon)."]}